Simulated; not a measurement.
{"formula": "AuZnSb", "space_group": "F-43m", "property": "band gap", "method": {"name": "HSE06, without phonons or spin–orbit coupling, but for the values that name the coupling", "program": "dft", "known_error": "In our tests HSE06 closed several narrow gaps, of up to 0.3 eV, and an optical one of 0.75 eV. A zero can also be false where the real crystal has a lower symmetry."}, "structure": {"cell": {"a": 6.385}, "sites": [["Au", "4a", 0, 0, 0], ["Zn", "4c", 0.25, 0.25, 0.25], ["Sb", "4d", 0.75, 0.75, 0.75]], "relaxed_in": "r²SCAN", "starting_structure": "a calculated one from the Alexandria database"}, "values": {"band_gap_eV": 0.0, "band_gap_with_spin_orbit_eV": 0.0}, "ground_state": {"method": "r²SCAN", "program": "dft", "energy_above_hull_meV_per_atom": 79, "band_gap_eV": 0.0, "band_gap_with_spin_orbit_eV": 0.0, "magnetic_order": "none"}, "notes_on_the_results": {"notes": ["When HSE06 is made self-consistent with spin–orbit coupling, there is still no gap."]}, "run_times": {"this_property": ["HSE06 single point with band energies (3 atoms, 6×6×6 k-mesh, bands at 3 k-points): 10 s on 16 vCPUs (Intel Xeon).", "r²SCAN+SOC single point with band energies (3 atoms, 432 k-points, with a search for the band edges over many further k-points): 12 s on 4 vCPUs (Intel Xeon).", "HSE06+SOC single point (3 atoms, 6×6×6 k-mesh): 50 s on 16 vCPUs (Intel Xeon).", "Together these used 17 vCPU-minutes."]}}